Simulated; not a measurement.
{"formula": "C20H28N4NiO14", "space_group": "P-1", "property": "surface energy and band edges", "of": {"face": "(1 -1 0)", "termination": "H, with H2N (out of CH4ON) at 0.63 Å, 2 C (out of C4H) at 0.96 Å, C2H (out of C4H) at 1.63 Å, CH2O (out of CH4ON) at 1.96 Å, HO at 2.17 Å and N at 2.62 Å beneath it as cut"}, "method": {"name": "r²SCAN+rVV10 on a slab, with HSE06 for the band edges that are marked so", "program": "dft", "known_error": "Magnets with a gap are untested, and on ten faces of other crystals ionisation energies were on average 0.8 eV too low in r²SCAN and 0.4 eV off in HSE06, and up to 1.7 and 1.1 too low."}, "notes": ["The slab was started in the crystal's magnetic order, and no other was tried at the face.", "The band edges are the crystal's own, and leave out the face's states in the gap.", "Layers, chains or molecules can stay where the learned potential left them, with forces under the limit, so the outer atoms' moves are unsure.", "The moments are sizes, for each element's outermost atoms, however deep those lie. Each is within a sphere whose radius is about 0.4 of its atom's shortest bond, so a change in that bond at the face changes the value by that alone.", "The cut isn't flat, but goes round some atoms.", "The cut breaks only hydrogen bonds, 4.0 H···O (1.70 to 1.94 Å) per nm², for the two new faces together.", "The slab's atoms weren't shaken in DFT, so any distortion that orders the orbitals at the face may have been missed. In our tests with a U on six faces whose ions have a choice of orbitals, shaking lowered two surface energies, by 12 and 23%.", "The slab is bare and stoichiometric. A learned potential (PET-OMat) chose its cut and starting positions, from which r²SCAN+rVV10 relaxed it, with its middle held. A reconstruction may have been missed.", "The remaining notes are on the crystal's structure and ground state.", "Without a U, the gap in r²SCAN+rVV10 of a compound with moments on an open d shell can be several times too narrow.", "r²SCAN+rVV10 can choose the wrong magnetic order, or give one to a crystal that really has none."], "caution": "The crystal's structure or ground state is in some doubt; see the notes after the results.", "values": {"surface_energy_J_per_m2": 0.25, "ionisation_energy_eV": 4.78, "electron_affinity_eV": 2.03, "ionisation_energy_hse06_eV": 5.9, "electron_affinity_hse06_eV": 1.65, "gap_at_face_eV": 2.65, "empty_surface_states_below_conduction_bottom_eV": 0.1, "tensile_surface_stress_averaged_over_directions_N_per_m": 0.2, "outer_atoms_move_out_from_slab_middle_A": {"H": -0.67}, "moment_within_spheres_of_topmost_atoms_μB": {"Ni": 1.67}, "their_moment_within_spheres_in_the_crystal_μB": {"Ni": 1.68}}, "structure": {"cell": {"a": 7.003, "b": 9.157, "c": 10.55, "alpha": 114.84, "beta": 106.99, "gamma": 93.77}, "sites": [["N", "2i", 0.1223, 0.5096, 0.2277], ["N", "2i", 0.2655, 1.0039, 0.5168], ["H", "2i", 0.0625, 0.9101, 0.7702], ["H", "2i", 0.0653, 0.4629, 0.3895], ["H", "2i", 0.1057, 0.3868, 0.159], ["H", "2i", 0.1423, 0.7604, 0.5719], ["H", "2i", 0.1645, 0.1944, 0.2933], ["H", "2i", 0.185, 0.5714, 0.074], ["H", "2i", 0.2636, 0.0435, 0.6224], ["H", "2i", 0.2619, 0.8705, 0.2366], ["H", "2i", 0.2415, 0.3449, 0.746], ["H", "2i", 0.3202, 0.0853, 0.4869], ["H", "2i", 0.3238, 0.8775, 0.9841], ["H", "2i", 0.3932, 0.0482, 0.1203], ["H", "2i", 0.3906, 0.3598, 0.5244], ["H", "2i", 0.4824, 0.3074, 0.4007], ["Ni", "1a", 0, 0, 0], ["C", "2i", 0.1073, 0.5601, 0.3638], ["C", "2i", 0.147, 0.7237, 0.4612], ["C", "2i", 0.1763, 0.621, 0.1844], ["C", "2i", 0.2114, 0.8438, 0.4216], ["C", "2i", 0.2195, 0.786, 0.2762], ["C", "2i", 0.2383, 0.1914, 0.9108], ["C", "2i", 0.3565, 0.4127, 0.857], ["C", "2i", 0.3839, 0.3465, 0.9564], ["C", "2i", 0.4298, 0.6407, 0.7932], ["C", "2i", 0.4695, 0.5667, 0.8993], ["O", "2i", 0.0286, 0.1638, 0.2143], ["O", "2i", 0.1447, 0.1993, 0.9992], ["O", "2i", 0.2117, 0.0693, 0.7888], ["O", "2i", 0.2843, 0.948, 0.0692], ["O", "2i", 0.3877, 0.2624, 0.4345], ["O", "2i", 0.4069, 0.5509, 0.6591], ["O", "2i", 0.4204, 0.7905, 0.846]], "relaxed_in": "r²SCAN+rVV10", "starting_structure": "a measured one from the Crystallography Open Database", "slab": {"atoms": 201, "thickness_A": 17.2, "surface_cell": {"a": 10.55, "b": 10.56, "gamma": 116.2}}}, "ground_state": {"method": "r²SCAN+rVV10", "program": "dft", "energy_above_hull_meV_per_atom": 121, "magnetic_order": "ferromagnetic", "kind_of_order_is_decided_in_this_method": false}, "notes_on_the_results": {"notes": ["The remaining notes are on the crystal's structure and ground state.", "Its volume ends 5% smaller than in the measured structure from which it began. The calculation leaves out thermal and zero-point expansion.", "The magnetic order is undecided, since the lowest states are too close to rank with confidence. The spins lie 7.0 Å or more apart and hardly couple, so they would be paramagnetic at all but the lowest temperatures.", "The gap depends on the order: in r²SCAN+rVV10 and on the same k-points, another state, with opposed spins and no net moment, has a gap that is 0.08 eV wider."]}, "run_times": {"this_property": ["The learned potential PET-OMat, first guess at the structure, which DFT may not use (67 atoms): 25 s on 4 vCPUs (Intel Xeon).", "The learned potential PET-OMat, screening and relaxations of candidate slabs, 4 runs: from 8 s (at most 96 atoms) to 14 min (at most 200 atoms, 6 faces) on 16 vCPUs, summing to 19 min.", "r²SCAN+rVV10 relaxation in a fixed cell, 4 runs (spin-polarised, cell with vacuum): from 3.4 min (134 atoms, 6 k-points, 17 steps) to 6.4 min (134 atoms, 4 k-points, 17 steps) on 16 vCPUs (Intel Xeon), summing to 21 min.", "r²SCAN+rVV10 single point, 8 runs (spin-polarised): from 21 s (67 atoms, 20 k-points) to 2.4 min (201 atoms, 9 k-points, cell with vacuum) on 16 vCPUs (Intel Xeon), summing to 9.3 min.", "r²SCAN+rVV10 single point with band energies, 3 runs (spin-polarised): from 16 s (67 atoms, 12 k-points, bands at 1 k-point) to 4.0 min (201 atoms, 4 k-points, bands at 14 k-points, cell with vacuum) on 16 vCPUs (Intel Xeon), summing to 7.5 min.", "HSE06 single point with band energies (67 atoms, 12 k-points, bands at 3 k-points, spin-polarised): 75 s on 32 vCPUs (Intel Xeon).", "HSE06 single point, 2 runs (134 atoms, 4 k-points, spin-polarised, cell with vacuum): 5.8 to 6.0 min each on 16 vCPUs (Intel Xeon).", "Together these used 19 vCPU-hours.", "These runs were for 2 cuts of its faces together."]}}